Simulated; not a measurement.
{"formula": "KBiCuBr6", "space_group": "C2", "property": "refractive index and optical absorption", "method": {"name": "r²SCAN+rVV10 by independent particles, moved to HSE06's gap, without excitons, local fields, phonons or spin–orbit coupling", "program": "dft", "known_error": "We have no test on magnets, and in our tests on 54 other crystals with direct gaps over 1.2 eV, it missed the refractive index measured below the gap by 3% on average."}, "notes": ["Spin–orbit coupling, which is left out, may change the gap and this spectrum.", "The onsets share the error of HSE06's gap. In our tests on 44 magnetic insulators of 3d metals, HSE06 missed the measured gap, mostly an edge of absorption, by 0.7 eV on average, and was usually too wide.", "The remaining notes are on the crystal's structure and ground state.", "r²SCAN binds monovalent Cu in halides too weakly against divalent Cu and the metal, by 0.3 to 0.5 eV for each Cu atom in our tests against measurement. So it makes the real CuCl, CuBr and CuI unstable, and halides with less Cu too stable.", "Without a U, the gap in r²SCAN+rVV10 of a compound with moments on an open d shell can be several times too narrow.", "r²SCAN+rVV10 can choose the wrong magnetic order, or give one to a crystal that really has none."], "caution": "Some of these results are doubtful; see the notes after them.", "structure": {"cell": {"a": 7.369, "b": 11.785, "c": 6.932, "beta": 95.07}, "sites": [["K", "2a", 0, 0, 0], ["Bi", "2b", 0, 0.6636, 0.5], ["Cu", "2b", 0, 0.3184, 0.5], ["Br", "4c", 0.1245, 0.4629, 0.7278], ["Br", "4c", 0.1699, 0.1724, 0.6968], ["Br", "4c", 0.1938, 0.8052, 0.7616]], "relaxed_in": "r²SCAN+rVV10", "starting_structure": "a calculated one from the Alexandria database"}, "values": {"refractive_index_at_long_wavelengths": 2.03, "electronic_permittivity": 4.11, "refractive_index_at_589_nm": 2.16, "refractive_index_at_589_nm_by_polarisation": {"at 35° from a": 1.86, "at 40° from c": 2.22, "along b": 2.37}, "birefringence_at_long_wavelengths": 0.147, "birefringence_at_589_nm": 0.515, "abbe_number": null, "onset_of_direct_absorption_at_1_per_μm_eV": 2.01, "onset_above_band_gap_eV": 0.12, "onset_of_direct_absorption_at_10_per_μm_eV": 3.91, "direct_absorption_at_589_nm_per_μm": 3.5, "efficiency_of_an_ideal_solar_cell_0.5_μm_thick_by_direct_absorption_percent": 19.2}, "ground_state": {"method": "r²SCAN+rVV10", "program": "dft", "energy_above_hull_meV_per_atom": 55, "magnetic_order": "antiferromagnetic", "kind_of_order_is_decided_in_this_method": false}, "notes_on_the_results": {"notes": ["Every transition is moved up by 1.03 eV, which makes the least direct gap 1.98 eV, as in HSE06. The band gap in HSE06 is 1.89 eV, and without phonons nothing is absorbed between the two.", "The transition across r²SCAN+rVV10's least direct gap is weak: its Kane energy 2|p|²/m is 0.02 eV, as a mean over polarisations. The first transition at that point whose mean Kane energy is 1 eV or more lies 2.82 eV higher.", "Some polarisation reaches 1 per μm at 1.98 eV, and at 2.07 eV all of them do, a spread of 0.09 eV. The first polarisation lies at 26° from a and the last along b, 90° apart.", "Up to 9 eV, the mean ε₂, smoothed by 0.1 eV, has peaks of 0.47 at 2.1 eV, 0.93 at 2.8 eV, 1.6 at 4.0 eV and 6.8 at 5.6 eV.", "Light of 589 nm lies above the direct gap, so the index there is the real part of a complex one, which we haven't tested and which can change fast with the wavelength. The mean index rises by 0.0274 from 656 to 486 nm, for an Abbe number of 42.2, which doesn't count, since the crystal absorbs at or near those wavelengths.", "Sunlight (AM1.5G) offers 17.2 mA/cm² above the band gap of 1.89 eV, of which a film 500 nm thick on a mirror, with no reflection at its front, absorbs 13.1 by direct transitions. With only the radiative loss of a perfect absorber with that gap, a film's efficiency would be 19.2%. That is as uncertain as the absorption near the edge.", "The shift exceeds the gap that it corrects, so the strength of the absorption near the edge is uncertain. Where that absorption is strong, the index is uncertain too, even at long wavelengths. In a magnet one shift for all transitions is crude, and those within an ion's own shell, which colour many such crystals, are missing. With Bi, spin–orbit coupling could lower the edge by anything from almost nothing to about 1.2 eV, and no value from this spectrum is corrected for that. If p, d or f levels of Bi form a band edge, spin–orbit coupling mixes them, which can brighten a weak or forbidden transition, though not one that parity forbids, and can shrink the spread between polarisations.", "The remaining notes are on the crystal's structure and ground state.", "The magnetic order is undecided, since the lowest states are too close to rank with confidence.", "The gap depends on the order: in r²SCAN+rVV10 and on the same k-points, another state, with a net moment of 1.0 μB per formula unit, has a gap that is 0.09 eV narrower."]}, "run_times": {"this_property": ["HSE06 single point with band energies (18 atoms, 12 k-points, bands at 9 k-points, spin-polarised): 63 s on 32 vCPUs (Intel Xeon).", "r²SCAN+rVV10 single point with independent-particle optics (18 atoms, 64 k-points, 188 bands, k·p interpolation between the k-points, spin-polarised): 3.1 min on 16 vCPUs (Intel Xeon).", "r²SCAN+rVV10 single point with independent-particle optics (18 atoms, 64 k-points, 1 k-point for the optics, 30 empty bands, spin-polarised): 69 s on 16 vCPUs (Intel Xeon).", "Together these used 1.7 vCPU-hours."]}}